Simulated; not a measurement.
{"formula": "Rb2AsHCl6", "space_group": "Cm", "property": "orbital make-up of the electronic states", "method": {"name": "r²SCAN+rVV10, with Löwdin's projections of the states", "program": "our DFT code", "known_error": "In our tests on 61 crystals, our DFT code and VASP agreed within 0.05 eV on a centre and 1 point on a share nine times in ten, but another choice of orbitals often changes a share by 10 to 60% of itself, and typically moves a centre by 0.1 eV, or by 0.3 for an early metal's d and 0.7 for a metal's p."}, "notes": ["Our DFT code projects the states on free atoms' orbitals, made orthogonal by Löwdin's method, and our own script averages over energy, so counts and shares are approximate.", "A shell's centre is the mean energy of the middle 80% of its filled states, over all its element's atoms, and its marks are the means around their 10% and 90% points. Its count includes its share of the bonds, so a formally empty shell has one too.", "Energies are from the valence-band top, and states are counted down to −12 eV, or −17 for Rb 4p, As 4s, As 4p and Cl 3p. A shell may have gaps between its marks, so its centre is a mean and needn't be a level. Weight in a distant band can pull a mark far out, and the centre too.", "The shares of the highest filled and the lowest empty state are means over any states that are degenerate with them. Those within 0.3 eV can differ, since a flatter band nearby can outweigh that state.", "The rest of the states lies in shells that aren't named, such as most elements' outer s, or in no orbital, as between the atoms. Most metals' empty p shells aren't projected on, so their neighbours' counts and shares take in part of that weight.", "These states are calculated without spin–orbit coupling, which would split Rb 4p.", "The remaining notes are on the crystal's structure and ground state.", "The gap of a halide in r²SCAN+rVV10 is typically 25 to 35% too narrow, by our tests."], "structure": {"cell": {"a": 9.89, "b": 10.893, "c": 6.765, "beta": 134.33}, "sites": [["Rb", "4b", 0, 0.2435, 0], ["As", "2a", 0.4833, 0, 0.4838], ["H", "2a", 0.7886, 0, 0.2461], ["Cl", "2a", 0.2273, 0, 0.016], ["Cl", "2a", 0.3143, 0, 0.5935], ["Cl", "2a", 0.7469, 0, 0.4216], ["Cl", "2a", 0.8233, 0, 0.0488], ["Cl", "4b", 0.4972, 0.2289, 0.4966]], "relaxed_in": "r²SCAN+rVV10", "starting_structure": "a calculated one from the Alexandria database"}, "values": {"filled_shells": {"Rb 4p": {"electrons_per_atom": 6.0, "centre_eV": -9.29, "lower_mark_eV": -9.3, "upper_mark_eV": -9.2}, "As 4s": {"electrons_per_atom": 1.9, "centre_eV": -9.15, "lower_mark_eV": -15.9, "upper_mark_eV": -0.3}, "As 4p": {"electrons_per_atom": 2.3, "centre_eV": null, "lower_mark_eV": null, "upper_mark_eV": -2.9}, "H 1s": {"electrons_per_atom": 0.5, "centre_eV": -5.8, "lower_mark_eV": -6.0, "upper_mark_eV": -4.8}, "Cl 3p": {"electrons_per_atom": 5.5, "centre_eV": -2.09, "lower_mark_eV": -4.6, "upper_mark_eV": -1.0}}, "shares_within_0.3_eV_of_the_valence_band_top_percent": {"Cl 3p": 78, "As 4s": 17, "As 4p": 4, "the rest": 1}, "shares_within_0.3_eV_of_the_conduction_band_bottom_percent": {"As 4p": 52, "Cl 3p": 28, "H 1s": 4, "As 4s": 2, "the rest": 13}, "shares_of_the_highest_filled_state_percent": {"Cl 3p": 79, "As 4s": 17, "As 4p": 3, "the rest": 1}, "shares_of_the_lowest_empty_state_percent": {"As 4p": 53, "Cl 3p": 27, "H 1s": 4, "As 4s": 2, "the rest": 14}}, "ground_state": {"method": "r²SCAN+rVV10", "program": "our DFT code", "energy_above_hull_meV_per_atom": 13, "magnetic_order": "none"}, "notes_on_the_results": {"notes": ["Part of As 4p lies far down, among the s bands, which pull its lower mark down to −14.7 eV, and can pull its centre too, which comes out at −5.40 eV, so neither is given as a value.", "The highest energy at which Rb 4p holds most of the states is −9.14 eV, and the next band begins 3.10 eV above that."]}, "run_times": {"this_property": ["Our DFT code, r²SCAN+rVV10 single point with density of states (10 atoms, 5×5×5 k-mesh, 10×10×10 k-mesh for the density of states): 74 s on 16 vCPUs (Intel Xeon)."]}}